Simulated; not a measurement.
{"formula": "AuSc4SeS2", "space_group": "P2/m", "property": "Mössbauer parameters", "of": {"nucleus": "197Au"}, "method": {"name": "r²SCAN", "program": "dft", "known_error": "Those of linear gold(I) were 11 to 38% too small, and those of square-planar gold(III) up to 1.9 mm/s off, most of all where the measured one is near zero."}, "notes": ["Spin–orbit coupling is left out, which can move the gradients at and beside Au. In our tests it moved some heavy elements' by next to nothing, and Bi's in Bi₂Se₃ by over half.", "The line was fitted to shifts from −1.47 to +2.45 mm/s, so one outside that range may be further off."], "structure": {"cell": {"a": 6.544, "b": 3.705, "c": 6.704, "beta": 108.24}, "sites": [["Au", "1a", 0, 0, 0], ["Sc", "2m", 0.242, 0, 0.7331], ["Sc", "2n", 0.2546, 0.5, 0.2661], ["Se", "1e", 0.5, 0.5, 0], ["S", "1f", 0, 0.5, 0.5], ["S", "1g", 0.5, 0, 0.5]], "relaxed_in": "r²SCAN", "starting_structure": "a calculated one from the Alexandria database"}, "values": {"sites": {"Au": {"isomer_shift_mm_per_s": null, "quadrupole_splitting_mm_per_s": -2.63, "Vzz_1e21_V_per_m2": -23.2, "asymmetry": 0.65, "Vzz_axis": "at 48° to its shortest bond (to Sc)"}}}, "ground_state": {"method": "r²SCAN", "program": "dft", "energy_above_hull_meV_per_atom": 83, "magnetic_order": "none"}, "notes_on_the_results": {"notes": ["The parameters are for atoms at rest. Velocities are for the γ ray of 77.3 keV. The splitting has the sign of eQVzz, for the ground level's tabulated quadrupole moment Q of +547 mb (Stone, IAEA, INDC(NDS)-0833, 2021).", "At Au the isomer shift comes out as +8.46 mm/s.", "By Löwdin's projections in the DFT code, Au's d orbitals hold 9.59 electrons, and dxy + dx²−y² − (dxz + dyz)/2 − dz² is +0.02, with z along the axis of Vzz. These counts move charge from anions to cations, so they compare only between sites with like neighbours, and to about 0.03 electron. A positive imbalance makes Vzz more positive, but uneven p orbitals, which aren't counted, often outweigh it.", "The isomer shift is against a source in Pt, from the density at the nucleus by a straight line that is fitted to the measured shifts of 12 sites. It misses those by nearly a fifth of their range, so the shift isn't given as a value."]}, "run_times": {"this_property": ["r²SCAN single point with electric field gradients (8 atoms, 2,574 k-points): 1.7 min on 16 vCPUs (Intel Xeon).", "r²SCAN single point with electric field gradients on a coarser k-mesh as a check (8 atoms, 1,152 k-points): 80 s on 4 vCPUs (Intel Xeon).", "r²SCAN single point (8 atoms, 560 k-points): 19 s on 16 vCPUs (Intel Xeon).", "Together these used 38 vCPU-minutes."]}}